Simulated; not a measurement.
{"formula": "Fe3Co", "space_group": "Fm-3m", "property": "phonon spectrum", "method": {"name": "harmonic phonons by finite displacements in r²SCAN", "program": "The DFT code for the forces and phonopy 4.13 for the interpolation, with our own scripts for the force constants and sums", "known_error": "In our tests on crystals that r²SCAN makes magnetic metals, the highest optical frequency at Γ, without any longitudinal shift, was typically 4% from the measured one and at worst 19% (12 crystals), but it gave a stable ferromagnet (hcp Co) a large imaginary mode in two programs."}, "notes": ["The force constants are from frozen waves at 6 distinct wavevectors, on a superlattice that is at least 11 Å across.", "The electrons are smeared by 0.15 eV, which weakens any anomaly that comes from the Fermi surface.", "The sums over the modes are given whether or not the crystal survives to each temperature, and leave out anharmonicity, thermal expansion, the electrons' part and the spins' part.", "The k-points can move a metal's low modes far: in our tests a denser mesh raised one by half in one metal, and made a large imaginary one real in another.", "An instability that the Fermi surface causes between the calculated wavevectors could be missed, as could a weak one to a uniform strain.", "The Debye temperature is that of a Debye spectrum with the same mean frequency, and can lie far from the usual one, which rests on the sound waves.", "The dispersion's lines are in the reciprocal axes of the conventional cell, and run from Γ up to the wave that doubles the primitive cell. A point with * is interpolated, which is least sure for the lowest branches, and can make a real mode imaginary.", "The remaining notes are on the crystal's structure and ground state.", "r²SCAN puts the magnetic metals Cr, Fe and Co too low in energy beside many of their compounds, so one that has been made can seem unstable, most of all where that element is among its competing phases.", "r²SCAN can give a metal moments that are too large, or that the real one lacks, and can choose the wrong order."], "caution": "The crystal's structure or ground state is in some doubt; see the notes after the results.", "values": {"has_imaginary_modes": false, "highest_frequency_cm-1": 322, "optical_frequencies_at_gamma_cm-1": [251, 251, 251, 254, 254, 254, 311, 311, 311], "frequencies_at_zone_boundary_cm-1": {"L": [169, 169, 171, 171, 225, 238, 258, 275, 278, 278, 296, 296], "X": [181, 181, 203, 203, 209, 209, 217, 225, 279, 284, 319, 319]}, "dispersion_cm-1": {"(ζ, 0, 0)": {"ζ = 0": [0, 0, 0, 251, 251, 251, 254, 254, 254, 311, 311, 311], "ζ = 1/4*": [56, 56, 86, 231, 231, 248, 249, 272, 272, 301, 301, 311], "ζ = 1/2": [113, 113, 167, 208, 208, 238, 240, 265, 265, 301, 301, 311], "ζ = 3/4*": [165, 165, 189, 189, 224, 230, 235, 236, 236, 304, 314, 314], "ζ = 1": [181, 181, 203, 203, 209, 209, 217, 225, 279, 284, 319, 319]}, "(ζ, ζ, 0)": {"ζ = 0": [0, 0, 0, 251, 251, 251, 254, 254, 254, 311, 311, 311], "ζ = 1/4*": [63, 79, 129, 220, 221, 249, 251, 273, 275, 295, 300, 306], "ζ = 1/2": [123, 151, 197, 198, 239, 239, 239, 257, 260, 294, 297, 314], "ζ = 3/4*": [165, 188, 198, 206, 213, 218, 221, 234, 291, 291, 307, 322], "ζ = 1": [181, 181, 203, 203, 209, 209, 217, 225, 279, 284, 319, 319]}, "(ζ, ζ, ζ)": {"ζ = 0": [0, 0, 0, 251, 251, 251, 254, 254, 254, 311, 311, 311], "ζ = 1/8*": [42, 42, 81, 230, 241, 241, 262, 262, 270, 305, 307, 307], "ζ = 1/4*": [86, 86, 160, 212, 227, 227, 268, 268, 274, 293, 300, 300], "ζ = 3/8*": [129, 129, 204, 204, 212, 224, 257, 274, 274, 287, 297, 297], "ζ = 1/2": [169, 169, 171, 171, 225, 238, 258, 275, 278, 278, 296, 296]}}, "density_of_states": {"bin_width_cm-1": 20, "percent_of_modes": [0, 0, 0, 1, 1, 2, 3, 4, 6, 10, 14, 13, 11, 9, 10, 16, 0]}, "mean_frequency_cm-1": 233, "mean_frequency_by_element_cm-1": {"Fe": 235, "Co": 227}, "debye_temperature_of_the_mean_frequency_K": 448, "widest_gap_cm-1": 0, "zero_point_energy_meV_per_atom": 43.4, "vibrational_free_energy_meV_per_atom": {"50 K": 43, "100 K": 42, "200 K": 31, "298 K": 10, "600 K": -94, "1000 K": -291}, "vibrational_entropy_J_per_K_mol_atoms": {"50 K": 0.7, "100 K": 5.0, "200 K": 15.8, "298 K": 24.3, "600 K": 40.7, "1000 K": 53.3}, "isochoric_heat_capacity_J_per_K_mol_atoms": {"50 K": 2.4, "100 K": 10.9, "200 K": 19.7, "298 K": 22.4, "600 K": 24.3, "1000 K": 24.7}, "isochoric_specific_heat_at_298_K_J_per_g_K": 0.395, "mean_on_site_force_constant_N_per_m": {"Fe": 194, "Co": 188}, "rms_displacement_along_one_axis_at_298_K_Å": {"Fe": 0.06, "Co": 0.06}, "rms_displacement_along_one_axis_at_0_K_Å": {"Fe": 0.038, "Co": 0.037}}, "structure": {"cell": {"a": 5.676}, "sites": [["Fe", "4a", 0, 0, 0], ["Fe", "8c", 0.25, 0.25, 0.25], ["Co", "4b", 0.5, 0.5, 0.5]], "relaxed_in": "r²SCAN", "starting_structure": "an ordered model of a disordered alloy, made by putting other elements into a structure from the Materials Project or the Crystallography Open Database and relaxing it with the learned potential PET-OMat"}, "ground_state": {"method": "r²SCAN", "program": "dft", "energy_above_hull_meV_per_atom": 17, "magnetic_order": "ferromagnetic"}, "notes_on_the_results": {"notes": ["The zone's boundary is listed only where a wave doubles the cell. The softest mode there has 100% of its kinetic energy on Fe, and moves the atoms mostly across the wavevector. Fe moves furthest.", "The spectrum has no gap wider than 6 cm⁻¹.", "The forces are those of its calculated ferromagnetic order at 0 K.", "The remaining notes are on the crystal's structure and ground state.", "Another structure of this formula, one from the Materials Project in space group P4/mmm, lies 11 meV per atom below the crystal."]}, "run_times": {"this_property": ["r²SCAN single point (4 atoms, 3,456 k-points, spin-polarised): 10 s on 4 vCPUs (AMD EPYC).", "r²SCAN single point, 11 runs (spin-polarised): from 38 s (4 atoms, 3,456 k-points) to 4.1 min (16 atoms, 864 k-points) on 16 vCPUs (AMD EPYC), summing to 26 min.", "phonopy, phonon spectrum and thermal properties from given force constants (4 atoms): 2 s on 4 vCPUs (AMD EPYC).", "phonopy, phonon density of states from given force constants (4 atoms): 3 s on 4 vCPUs (AMD EPYC).", "phonopy, phonon dispersion from given force constants (4 atoms): 2 s on 4 vCPUs (AMD EPYC).", "Together these used 7.0 vCPU-hours."]}}